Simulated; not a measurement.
{"formula": "HfSnS4", "space_group": "C2/m", "property": "band gap under pressure", "method": {"name": "r²SCAN+rVV10, from cells of slightly less and more volume with the shape and atoms relaxed, at 0 K", "program": "dft", "known_error": "In our tests of r²SCAN on nine mostly stiff crystals without moments, the gap's dE/d ln V was on average 1.0 eV from the measured one and its dE/dP 7 meV per GPa, though a soft crystal's error per GPa can be many times that."}, "notes": ["Its molecules, chains or layers are only weakly bound to one another, so the modulus, and any slope per GPa, is rough.", "The slopes leave out spin–orbit coupling, which can change them."], "caution": "The crystal's structure or ground state is in some doubt; see the notes after the results.", "values": {"gap_slope_with_pressure_meV_per_GPa": -157, "gap_slope_with_log_volume_eV": 4.08, "least_direct_gap_slope_with_log_volume_eV": 3.07, "hydrostatic_bulk_modulus_GPa": 25.9}, "structure": {"cell": {"a": 13.392, "b": 3.637, "c": 6.375, "beta": 117.42}, "sites": [["Hf", "2a", 0, 0, 0], ["Sn", "2d", 0, 0.5, 0.5], ["S", "4i", 0.1224, 0, 0.4545], ["S", "4i", 0.3781, 0, 0.0427]], "relaxed_in": "r²SCAN+rVV10", "starting_structure": "a calculated one from the Alexandria database"}, "ground_state": {"method": "r²SCAN+rVV10", "program": "dft", "energy_above_hull_meV_per_atom": 61, "band_gap_eV": 0.38, "band_gap_with_spin_orbit_eV": 0.37, "magnetic_order": "none"}, "notes_on_the_results": {"notes": ["With 1% less and more volume (steps of 0.01 in ln V), and the shape and atoms relaxed, the pressure changes by +0.27 and −0.24 GPa, which is a bulk modulus of 25.9 GPa. Each 1% of volume changes a by 0.66%, b by 0.10% and c by 0.12%, and the angles too.", "The r²SCAN+rVV10 gap changes by −41 meV when squeezed and by +40 meV when stretched, so dE/d ln V is 4.08 eV and dE/dP is −157.5 meV per GPa.", "The least direct gap changes by −31 meV when squeezed and by +30 meV when stretched, so its dE/d ln V is 3.07 eV and its dE/dP is −118.4 meV per GPa.", "The remaining notes are on the crystal's structure and ground state.", "In r²SCAN+rVV10, a gap as narrow as this crystal's is often half the real one, or less."]}, "run_times": {"this_property": ["r²SCAN+rVV10 relaxation in a fixed cell, 7 runs (6 atoms, 288 k-points): from 6 s (1 step) to 23 s (4 steps) on 16 vCPUs (Intel Xeon), summing to 94 s.", "r²SCAN+rVV10 single point with band energies, 3 runs (6 atoms, bands at 76 k-points): from 22 s (160 k-points) to 23 s (200 k-points) on 4 vCPUs (Intel Xeon), summing to 68 s.", "Together these used 30 vCPU-minutes."]}}